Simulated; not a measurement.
{"formula": "InSnTe", "space_group": "R-3m", "property": "lattice thermal conductivity", "of": {"temperature_K": 300}, "method": {"name": "the phonons' Boltzmann equation with three-phonon, four-phonon and isotope scattering but none by electrons, and wave-like tunnelling between branches, on forces from r²SCAN+rVV10", "program": "The DFT code, phono3py 4.13 and FourPhonon 1.3, with our own scripts for the force constants", "known_error": "In our test of r²SCAN+rVV10 near 300 K on 14 crystals of layers or chains, and none of molecules, it was typically a factor of 1.4 from the measured value, and mostly too high. None of those was a metal or a magnet, or held hydrogen."}, "notes": ["The crystal is taken as perfectly ordered, and any mixing of its elements on one kind of site, as in a solid solution, would usually lower the conductivity, and greatly if their masses differ widely.", "The conductivity is a mean over directions, for the perfect lattice as it is at 0 K, whether or not that survives to this temperature.", "Across weak bonds the value is the least sure: in three layered crystals, other random supercells moved it by 11 to 24%, and the ratio of the best direction to the worst by up to 37%.", "The strongest bonds set the cubic forces' share, which says little of a loosely held atom.", "The carriers' medians are weighted by the heat that each mode carries, and that of the free path needn't be the product of the other two. These medians follow whichever modes still carry the heat, so more scattering can raise them.", "The carriers' speed along a direction is only its part that way, and the figures that name no direction are of the mean.", "Branches are counted from the lowest at each wavevector.", "The phonons' mesh has 2,025 wavevectors, and a listed mode's share of the heat is that of all its equivalent wavevectors together. The modes nearest Γ also stand for the longer waves that the mesh misses, so their shares, and those of the lowest frequencies, depend on the mesh. The four-phonon rates are sampled at random, so the lifetime and share of a mode that is scattered mostly that way can be far off.", "Tunnelling between branches is in the conductivity, and is left out of the shares of the heat and of the medians.", "The grains' walls are taken to scatter every phonon. The values by axis within one grain include tunnelling.", "As calculated, the crystal has no gap, or one of under 0.1 eV. Heat that electrons carry, which is most of a good metal's, is left out, and so is their scattering of phonons.", "The heat capacity and the diffusivity too are the vibrations' alone.", "Wavevectors q are in the reciprocal axes of the conventional cell.", "The values leave out spin–orbit coupling."], "caution": "Some of these results are doubtful; see the notes after them.", "values": {"conductivity_W_per_m_K": 4.4, "conductivity_by_axis_W_per_m_K": {"a": 6.0, "b": 6.0, "c": 1.3}, "isotopically_pure_conductivity_W_per_m_K": 4.5, "conductivity_in_100_nm_grains_W_per_m_K": 2.3, "conductivity_by_axis_within_one_100_nm_grain_W_per_m_K": {"a": 3.2, "b": 3.2, "c": 0.53}, "frequency_below_which_heat_is_carried_in_100_nm_grains_cm-1": {"50%": 38, "90%": 63}, "percent_of_heat_by_the_lowest_three_branches_in_100_nm_grains": 49, "lattice_thermal_diffusivity_mm2_per_s": 4.0, "isochoric_heat_capacity_MJ_per_m3_K": 1.12, "heat_carriers": {"median_free_path_nm": 79, "median_speed_km_per_s": 1.5, "median_lifetime_ps": 50, "percent_of_heat_capacity_that_carries_half_the_heat": 1.5}, "heat_carriers_along_the_best_direction": {"median_speed_km_per_s": 1.2, "median_lifetime_ps": 44, "percent_of_heat_capacity_that_carries_half_the_heat": 1.2}, "heat_carriers_along_the_worst_direction": {"median_speed_km_per_s": 0.93, "median_lifetime_ps": 120, "percent_of_heat_capacity_that_carries_half_the_heat": 0.14}, "frequency_below_which_heat_is_carried_cm-1": {"50%": 28, "90%": 55}, "percent_of_heat_by_frequency_cm-1": {"0 to 10": 6, "10 to 20": 30, "20 to 30": 19, "30 to 40": 17, "40 to 50": 12, "50 to 60": 10, "60 to 70": 2, "over 70": 5}, "percent_of_heat_by_branch": {"1": 18, "2": 29, "3": 19, "4": 10, "5": 8, "6": 6, "7 to 18": 10}, "modes_that_carry_the_most_heat": [{"branch": 2, "at": "q = (1/15, 0, 0)", "equivalent_wavevectors": 6, "frequency_cm-1": 10, "speed_km_per_s": 1.7, "lifetime_ps": 510, "percent_of_heat": 4.4}, {"branch": 3, "at": "q = (1/15, 0, 0)", "equivalent_wavevectors": 6, "frequency_cm-1": 18, "speed_km_per_s": 3.0, "lifetime_ps": 160, "percent_of_heat": 4.4}, {"branch": 2, "at": "q = (0, 1/15, 1/3)", "equivalent_wavevectors": 6, "frequency_cm-1": 11, "speed_km_per_s": 1.6, "lifetime_ps": 520, "percent_of_heat": 3.3}, {"branch": 3, "at": "q = (1/15, 0, 1/3)", "equivalent_wavevectors": 6, "frequency_cm-1": 19, "speed_km_per_s": 2.9, "lifetime_ps": 130, "percent_of_heat": 2.8}, {"branch": 3, "at": "q = (0, 1/15, 1/3)", "equivalent_wavevectors": 6, "frequency_cm-1": 20, "speed_km_per_s": 2.9, "lifetime_ps": 90, "percent_of_heat": 1.9}, {"branch": 2, "at": "q = (1/15, 0, 1/3)", "equivalent_wavevectors": 6, "frequency_cm-1": 11, "speed_km_per_s": 1.7, "lifetime_ps": 240, "percent_of_heat": 1.6}, {"branch": 2, "at": "q = (1/15, 1/15, 1/3)", "equivalent_wavevectors": 12, "frequency_cm-1": 19, "speed_km_per_s": 1.9, "lifetime_ps": 130, "percent_of_heat": 1.6}, {"branch": 1, "at": "q = (1/15, 0, 0)", "equivalent_wavevectors": 6, "frequency_cm-1": 8, "speed_km_per_s": 1.5, "lifetime_ps": 210, "percent_of_heat": 1.3}], "heat_capacity_weighted_anharmonic_linewidth_percent_of_frequency": 1.3, "cubic_forces_at_classical_thermal_displacements_percent_of_harmonic": 19, "four_phonon_percent_of_heat_carrying_phonons_scattering": 16, "tunnelling_percent_of_conductivity": 1}, "structure": {"cell": {"a": 4.45, "c": 37.613}, "sites": [["In", "6c", 0, 0, 0.2454], ["Sn", "6c", 0, 0, 0.3197], ["Te", "6c", 0, 0, 0.1224]], "relaxed_in": "r²SCAN+rVV10", "starting_structure": "a calculated one, made by putting other elements into a structure from the Materials Project or the Crystallography Open Database and relaxing it with the learned potential PET-OMat"}, "ground_state": {"method": "r²SCAN+rVV10", "program": "dft", "energy_above_hull_meV_per_atom": 16, "magnetic_order": "none"}, "notes_on_the_results": {"notes": ["The force constants were fitted to the forces in 124 randomly displaced supercells, without the long-range forces of Born charges, which couldn't be calculated.", "The conductivity would be 23% higher without four-phonon scattering, and 8% lower in the relaxation-time approximation.", "Our own correction for the longest sound waves, which phono3py's mesh samples poorly, gives 10% of the conductivity.", "By the fitted force constants, the lowest optical mode at Γ is 29 cm⁻¹, moving the atoms mostly perpendicular to c, with 50% of its kinetic energy on Te and 49% on In; and the lowest mode of the waves that double the cell, at q = (0, 0, 3/2), is 13 cm⁻¹, moving the atoms mostly perpendicular to c, with 44% of its kinetic energy on Sn, 29% on Te and 27% on In. Under 40 cm⁻¹ the fit can be off by tens of cm⁻¹, and can hide a weak instability. A mode can be low because its atoms are heavy, so these shares needn't show which atom is held most loosely.", "A separate calculation of its harmonic spectrum, by frozen waves, found no imaginary mode at its own wavevectors.", "The remaining notes are on the crystal's structure and ground state.", "In r²SCAN+rVV10, a gap as narrow as this crystal's is often half the real one, or less."]}, "run_times": {"this_property": ["Drawing of randomly displaced supercells: 2 s on 4 vCPUs (AMD EPYC).", "r²SCAN+rVV10 single point, 97 runs: from 13 s (30 atoms, 8 k-points) to 2.5 min (24 atoms, 16 k-points) on 4 vCPUs, summing to 54 min.", "r²SCAN+rVV10 single point, 31 runs: from 5 s (30 atoms, 8 k-points) to 23 s (30 atoms, 12 k-points) on 16 vCPUs, summing to 5.1 min.", "phono3py and FourPhonon, phonon Boltzmann transport with three-phonon scattering and randomly sampled four-phonon processes, after a fit of force constants to given forces (6 atoms, 2,025 three-phonon q-points): 3.6 min on 16 vCPUs (AMD EPYC).", "Together these used 5.9 vCPU-hours."]}}